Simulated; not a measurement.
{"formula": "Sc6CuAl5", "space_group": "Cmmm", "property": "electric field gradients and quadrupole couplings", "method": {"name": "r²SCAN", "program": "dft", "known_error": "In our tests on 74 crystals, 83 quadrupole couplings of various elements lay typically 10% from the measured ones, and within 25% four times in five, though small ones can be far off."}, "notes": ["The gradients are for atoms at rest. Vzz is the tensor's principal value of largest size. A coupling is the size of eQVzz/h, for the isotope's tabulated quadrupole moment Q (Stone, IAEA, INDC(NDS)-0833, 2021). A site's number counts its element's sites in the structure's order."], "caution": "Some of these results are doubtful; see the notes after them.", "structure": {"cell": {"a": 4.738, "b": 14.228, "c": 6.744}, "sites": [["Sc", "4k", 0, 0, 0.2424], ["Sc", "8n", 0, 0.3373, 0.2461], ["Cu", "2b", 0.5, 0, 0], ["Al", "2c", 0.5, 0, 0.5], ["Al", "4i", 0, 0.168, 0], ["Al", "4j", 0, 0.169, 0.5]], "relaxed_in": "r²SCAN", "starting_structure": "a calculated one from the Alexandria database"}, "values": {"sites": {"Sc1": {"Vzz_1e21_V_per_m2": -0.93, "asymmetry": 0.22, "isotope": "45Sc", "quadrupole_coupling_size_MHz": 4.93, "highest_NQR_line_MHz": 1.05}, "Sc2": {"Vzz_1e21_V_per_m2": -0.47, "asymmetry": 0.83, "isotope": "45Sc", "quadrupole_coupling_size_MHz": 2.47, "highest_NQR_line_MHz": 0.491}, "Cu": {"Vzz_1e21_V_per_m2": 0.12, "asymmetry": 0.54, "Vzz_axis": "along c", "isotope": "63Cu", "quadrupole_coupling_size_MHz": 0.62, "highest_NQR_line_MHz": 0.325}, "Al1": {"Vzz_1e21_V_per_m2": -1.27, "asymmetry": 0.34, "isotope": "27Al", "quadrupole_coupling_size_MHz": 4.51, "highest_NQR_line_MHz": 1.33}, "Al2": {"Vzz_1e21_V_per_m2": 0.65, "asymmetry": 0.1, "isotope": "27Al", "quadrupole_coupling_size_MHz": 2.31, "highest_NQR_line_MHz": 0.691}, "Al3": {"Vzz_1e21_V_per_m2": 0.18, "asymmetry": 0.71, "isotope": "27Al", "quadrupole_coupling_size_MHz": 0.637, "highest_NQR_line_MHz": 0.177}}}, "ground_state": {"method": "r²SCAN", "program": "dft", "energy_above_hull_meV_per_atom": 23, "magnetic_order": "none"}, "notes_on_the_results": {"notes": ["At Cu, a coarser mesh of k-points changes the gradient by 31%.", "By Löwdin's projections, Cu's d orbitals hold 9.71 electrons, and dxy + dx²−y² − (dxz + dyz)/2 − dz² is −0.01, with z along the axis of Vzz. These counts move charge from anions to cations, so they compare only between sites with like neighbours, and to about 0.03 electron. A positive imbalance makes Vzz more positive, but uneven p orbitals, which aren't counted, often outweigh it.", "At Sc1, Sc2, Al1, Al2 and Al3, a coarser mesh of k-points may change the gradient by up to a quarter, or by 0.04 × 10²¹ V/m² where it is small.", "Where the asymmetry is near 1, Vzz's sign and axis say little."]}, "run_times": {"this_property": ["r²SCAN single point with electric field gradients (12 atoms, 900 k-points): 15 s on 16 vCPUs (AMD EPYC).", "r²SCAN single point with electric field gradients (12 atoms, 384 k-points): 21 s on 4 vCPUs (AMD EPYC).", "r²SCAN single point (12 atoms, 384 k-points): 30 s on 4 vCPUs (AMD EPYC).", "Together these used 7.4 vCPU-minutes."]}}